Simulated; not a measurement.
{"formula": "BaSrMgP2", "space_group": "Cmc2_1", "property": "electronic permittivity and Born charges", "method": {"name": "HSE06 perturbation theory, with the ions held, on the structure from r²SCAN+rVV10", "program": "dft", "known_error": "In our tests of HSE06 on 19 crystals without moments, the electronic permittivity was typically 2% from the measured one, and at worst 35% too low."}, "notes": ["The indices and the reflectance, at normal incidence, hold well below the gap and above the vibrations, and the polarisability is by Clausius and Mossotti's relation. A single permittivity is a mean over directions, and the single index and the reflectance follow from the mean electronic permittivity. The principal indices are listed lowest first, and the birefringence is their spread.", "Tensors have x along a and y in the plane of a and b, and a Born tensor is that of the atom at its site's listed position, with a row for each direction of the field. An element's sites are numbered in the structure's order.", "The structure's stability wasn't tested in HSE06.", "The remaining notes are on the crystal's structure and ground state.", "The gap in r²SCAN+rVV10 is typically 20 to 30% too narrow, by our tests."], "caution": "Some of these results are doubtful; see the notes after them.", "values": {"electronic_permittivity": 7.03, "refractive_index": 2.65, "principal_refractive_indices": [2.64, 2.654, 2.661], "birefringence": 0.022, "reflectance_below_the_gap": 0.205, "electronic_polarisability_Å3_per_formula_unit": 22.5, "electronic_permittivity_tensor": [[7.04, 0, 0], [0, 6.97, 0], [0, 0, 7.08]], "born_charges_e": [{"site": "Ba", "mean": 2.54, "tensor": [[2.37, 0, 0], [0, 3.09, 0.51], [0, 0.49, 2.16]]}, {"site": "Sr", "mean": 2.1, "tensor": [[2.28, 0, 0], [0, 1.63, 0.11], [0, 0.13, 2.38]]}, {"site": "Mg", "mean": 1.73, "tensor": [[1.95, 0, 0], [0, 1.58, 0.07], [0, -0.07, 1.67]]}, {"site": "P1", "mean": -3.18, "tensor": [[-3.31, 0, 0], [0, -3.28, 0.07], [0, 0.06, -2.96]]}, {"site": "P2", "mean": -3.19, "tensor": [[-3.29, 0, 0], [0, -3.03, -0.41], [0, -0.16, -3.25]]}]}, "structure": {"cell": {"a": 4.42, "b": 17.107, "c": 7.478}, "sites": [["Ba", "4a", 0, 0.203, 0], ["Sr", "4a", 0, 0.0341, 0.3181], ["Mg", "4a", 0, 0.4084, 0.1675], ["P", "4a", 0, 0.1631, 0.5862], ["P", "4a", 0, 0.445, 0.5211]], "relaxed_in": "r²SCAN+rVV10", "starting_structure": "a calculated one from the Open Quantum Materials Database"}, "ground_state": {"method": "r²SCAN+rVV10", "program": "dft", "energy_above_hull_meV_per_atom": 0, "magnetic_order": "none"}, "notes_on_the_results": {"notes": ["Where the gap without exact exchange is narrow or closed, as it is here, HSE06's electronic permittivity can be far off."]}, "run_times": {"this_property": ["HSE06 single point (10 atoms, 36 k-points): 20 s on 16 vCPUs (AMD EPYC).", "HSE06 DFPT permittivity and Born charges with their ground state (10 atoms, 36 k-points, further k-points of its own for the field's response): 2.0 min on 32 vCPUs (AMD EPYC).", "Together these used 70 vCPU-minutes."]}}